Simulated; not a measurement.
{"formula": "RaOsF6", "space_group": "R-3m", "property": "Mössbauer parameters", "of": {"nucleus": "189Os"}, "method": {"name": "r²SCAN", "program": "dft", "known_error": "These runs use the DFT code's usual PAW data, as the ground state did."}, "notes": ["The parameters are for atoms at rest. Velocities are for the γ ray of 36.2 keV. The coupling is eQVzz, for the ground level's tabulated quadrupole moment Q of +860 mb (Stone, IAEA, INDC(NDS)-0833, 2021).", "The hyperfine field rests on the calculated magnetic order, leaves out its orbital and dipolar parts, which can be as large, and isn't given as a value. It has hardly been tested at this nucleus, and may be several times off.", "The isomer shift is against a source of ¹⁸⁹Ir, from the density at the nucleus by a straight line that is fitted to the measured shifts of 5 sites. So few sites, none of them in an alloy, make the known error itself unsure, and three of them are complex ions, which we calculated in salts of our own choice. We haven't compared this nucleus's calculated couplings with measured ones.", "Spin–orbit coupling is left out, which can move the gradients at and beside Os. In our tests it moved some heavy elements' by next to nothing, and Bi's in Bi₂Se₃ by over half.", "The gradients are those of the magnetic state, whose order, uneven filling of the orbitals or slight distortion can give a site a gradient or an asymmetry that the structure's symmetry forbids.", "The gradient at Os depends on how its open d shell is filled, which spin–orbit coupling, left out here, can change. In our tests on four salts of Fe with nearly degenerate d orbitals, the splittings were mostly 1.6 to 3 times too large.", "The remaining notes are on the crystal's structure and ground state.", "Nearly all the compounds of Ra from which the hull is built are copies of like elements' compounds, so a missing competing phase is likelier than usual.", "With spin–orbit coupling a gap in r²SCAN is usually too narrow, so it needn't be nearer the real one than the gap without.", "The magnetic orders were compared without spin–orbit coupling, which is strong on Os, and can change which is lowest.", "r²SCAN can choose the wrong magnetic order, or give one to a crystal that really has none."], "caution": "The crystal's structure or ground state is in some doubt; see the notes after the results.", "values": {"sites": {"Os": {"isomer_shift_mm_per_s": 1.5, "quadrupole_coupling_mm_per_s": -36.39, "Vzz_1e21_V_per_m2": -51.1, "asymmetry": 0, "Vzz_axis": "along c", "contact_hyperfine_field_T": null}}}, "structure": {"cell": {"a": 7.683, "c": 7.318}, "sites": [["Ra", "3a", 0, 0, 0], ["Os", "3b", 0, 0, 0.5], ["F", "18h", 0.1184, 0.8816, 0.6568]], "relaxed_in": "r²SCAN", "starting_structure": "a guess, made by putting other elements into another crystal's structure, with its cell estimated from like compounds, by learned potentials and a fit to DFT's volumes"}, "ground_state": {"method": "r²SCAN", "program": "dft", "energy_above_hull_meV_per_atom": 0, "magnetic_order": "ferromagnetic", "kind_of_order_is_decided_in_this_method": false}, "notes_on_the_results": {"notes": ["At Os the calculation gives a contact hyperfine field of −87.9 T, counted as positive along the crystal's net spin moment.", "By Löwdin's projections in the DFT code, Os's d orbitals hold 5.72 electrons, and dxy + dx²−y² − (dxz + dyz)/2 − dz² is −0.69, with z along the axis of Vzz. These counts move charge from anions to cations, so they compare only between sites with like neighbours, and to about 0.03 electron. A positive imbalance makes Vzz more positive, but uneven p orbitals, which aren't counted, often outweigh it.", "The remaining notes are on the crystal's structure and ground state.", "The magnetic order is undecided, since the lowest states are too close to rank with confidence.", "The gap depends on the order: in r²SCAN and on the same k-points, another state, with opposed spins and no net moment, has a gap that is 0.07 eV wider.", "Without a U, the gap in r²SCAN of a compound with moments on an open d shell can be several times too narrow.", "By the formula's charges, its Os has four 5d electrons, and in an octahedron spin–orbit coupling usually leaves such an ion with no moment (J = 0). So the real crystal may well have no moments on Os, and no order of them. In our tests K₂OsBr₆ and Ba₂YIrO₆ kept their moments even with the coupling, though both are really non-magnetic (Warzanowski et al., doi:10.1103/PhysRevB.108.125120, 2023; and Hammerath et al., arXiv:1707.06027, 2017)."]}, "run_times": {"this_property": ["r²SCAN single point with electric field gradients (8 atoms, 432 k-points, spin-polarised): 82 s on 4 vCPUs (Intel Xeon).", "r²SCAN single point (8 atoms, 432 k-points, spin-polarised): 47 s on 4 vCPUs (Intel Xeon).", "Together these used 8.6 vCPU-minutes."]}}